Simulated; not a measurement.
{"formula": "Sr2TiTaO6", "space_group": "P4/mmm", "property": "magnetic ground state among collinear orders", "method": {"name": "r²SCAN+U (U = 1.4 eV on Ti)", "program": "dft", "known_error": "On oxides and halides with a U in our tests, it told rightly whether a magnet has a net moment or is an antiferromagnet in 158 of 184, missed measured ordered moments by 0.3 μB on average, and gave an order to 10 of 11 that really have none. Its competing phases and elements may have used any of our builds. Put on one zero, their energies agreed within 0.13 meV per atom in nine of ten, but about one magnetic run in fifty ended in another state."}, "notes": ["The moments are spins alone, and a site's is that within a sphere whose radius is about 0.4 of its atom's shortest bond.", "A label such as O2 counts that element's sites, in the structure's order.", "The values with spin–orbit coupling rest on a further run, with no atom moved and the spins started along c. All the others leave it out.", "A U can give moments to a compound with one d electron that really has none, as it does the metal SrVO₃, and VO₂, whose ions really pair."], "caution": "Some of these results are doubtful; see the notes after them.", "values": {"magnetic_order": "antiferromagnetic", "kind_of_order_is_decided_in_this_method": true, "net_moment_μB_per_formula_unit": 0.0, "site_moments_μB": {"Ti": [0.45, -0.45], "O2": [0.03, -0.03]}, "with_spin_orbit": {"sizes_of_spin_moments_μB": {"Ti": 0.45}}, "without_it_on_the_same_k_points": {"sizes_of_spin_moments_μB": {"Ti": 0.45}}, "list_of_orders": [{"order": "the ground state's order (spins opposed in none of the Ti–Ti pairs at 3.98 Å and all at 8.03 Å)", "energy_meV_per_magnetic_atom": -29}, {"order": "parallel spins", "energy_meV_per_magnetic_atom": 0}, {"order": "spins opposed in half of the Ti–Ti pairs at 3.98 Å and all at 8.03 Å", "energy_meV_per_magnetic_atom": 10.3}, {"order": "spins opposed in half of the Ti–Ti pairs at 3.98 Å and none at 8.03 Å", "energy_meV_per_magnetic_atom": 17.3}]}, "structure": {"cell": {"a": 3.979, "c": 8.007}, "sites": [["Sr", "2g", 0, 0, 0.2301], ["Ti", "1c", 0.5, 0.5, 0], ["Ta", "1d", 0.5, 0.5, 0.5], ["O", "2e", 0, 0.5, 0.5], ["O", "2f", 0, 0.5, 0], ["O", "2h", 0.5, 0.5, 0.254]], "relaxed_in": "r²SCAN+U (U = 1.4 eV on Ti)", "starting_structure": "a calculated one from the Alexandria database"}, "ground_state": {"method": "r²SCAN+U", "program": "dft", "energy_above_hull_meV_per_atom": 26}, "notes_on_the_results": {"notes": ["By their coarse meshes of k-points, the list's energies can be several meV off.", "The crystal lies 26 meV per atom above another structure of this formula, one from Alexandria in space group P-1.", "Spins are parallel out to 7.96 Å, and opposed in all of the Ti–Ti pairs at 8.01 Å and in none at 8.90 Å. The spins form alternating (001) layers, 8.0 Å apart. The pairs that O bridges at over 140° are Ti–O–Ti at 3.98 Å (180°), all parallel.", "This is the lowest state found from ten collinear starts. The list's distances and energies, per Ti, are from rougher runs with fewer k-points, on the structure relaxed from parallel spins. With the two compared states relaxed and with the full k-points, this state lies 23 meV per Ti below parallel spins. The list leaves out the state without moments, which lies at +71.", "The electrons with a U may settle in several states, and this is the lowest that a search found in this cell.", "The crystal comes out as a metal with its U, which suits insulators: a U favours moments, and an order of charges or orbitals that would open a gap can be missed."]}}